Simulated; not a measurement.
{"formula": "BaSrF2", "space_group": "R-3m", "property": "lattice thermal conductivity", "of": {"temperature_K": 300}, "method": {"name": "the phonons' Boltzmann equation with three-phonon, four-phonon and isotope scattering but none by electrons, and wave-like tunnelling between branches, on forces from r²SCAN", "program": "The DFT code, phono3py 4.13 and FourPhonon 1.3, with our own scripts for the force constants", "known_error": "In our test on six metals, against the lattice's part in published calculations that have the electrons' scattering, three came within 15% and three were about 2 to 4 times too high, and four carbides and nitrides that we checked for their high values were 4 to 9 times too high."}, "notes": ["The crystal is taken as perfectly ordered, and any mixing of its elements on one kind of site, as in a solid solution, would usually lower the conductivity, and greatly if their masses differ widely.", "The conductivity is a mean over directions, for the perfect lattice as it is at 0 K, whether or not that survives to this temperature.", "The force constants were fitted to the forces in 108 randomly displaced supercells, without the long-range forces of Born charges, which need a gap.", "In r²SCAN the crystal has no gap, or one of under 0.1 eV. Heat that electrons carry, which is most of a good metal's, is left out, and so is their scattering of phonons. In our test, InAs, InSb and black phosphorus, whose calculated gaps are under 0.1 eV, came within 13% of their measured conductivities. Cu, TiC and θ-TaN came within 15% of the lattice's part in published calculations that have that scattering, but W was 4 times as high. Al was about 2 to 3.5 times as high as published even without it. TiN, HfN, TaC and NbC, which were checked for their high values, were 4 to 9 times as high as published lattice parts.", "The strongest bonds set the cubic forces' share, which says little of a loosely held atom.", "The carriers' medians are weighted by the heat that each mode carries, and that of the free path needn't be the product of the other two. These medians follow whichever modes still carry the heat, so more scattering can raise them.", "Branches are counted from the lowest at each wavevector.", "The phonons' mesh has 4,335 wavevectors, and a listed mode's share of the heat is that of all its equivalent wavevectors together. The modes nearest Γ also stand for the longer waves that the mesh misses, so their shares, and those of the lowest frequencies, depend on the mesh.", "Tunnelling between branches is in the conductivity, and is left out of the shares of the heat and of the medians.", "The heat capacity and the diffusivity too are the vibrations' alone.", "The supercells' electrons are smeared by 0.2 eV, which weakens any anomaly that comes from the Fermi surface.", "Wavevectors q are in the reciprocal axes of the conventional cell."], "values": {"conductivity_W_per_m_K": 4.4, "conductivity_by_axis_W_per_m_K": {"a": 4.2, "b": 4.2, "c": 4.8}, "isotopically_pure_conductivity_W_per_m_K": 4.4, "conductivity_in_100_nm_grains_W_per_m_K": 2.8, "conductivity_by_axis_within_one_100_nm_grain_W_per_m_K": {"a": 2.8, "b": 2.8, "c": 2.7}, "frequency_below_which_heat_is_carried_in_100_nm_grains_cm-1": {"50%": 56, "90%": 96}, "percent_of_heat_by_the_lowest_three_branches_in_100_nm_grains": 79, "lattice_thermal_diffusivity_mm2_per_s": 3.2, "isochoric_heat_capacity_MJ_per_m3_K": 1.39, "heat_carriers": {"median_free_path_nm": 28, "median_speed_km_per_s": 2.1, "median_lifetime_ps": 14, "percent_of_heat_capacity_that_carries_half_the_heat": 1.7}, "frequency_below_which_heat_is_carried_cm-1": {"50%": 42, "90%": 88}, "percent_of_heat_by_frequency_cm-1": {"0 to 20": 20, "20 to 40": 27, "40 to 60": 22, "60 to 80": 15, "80 to 100": 9, "100 to 120": 2, "over 120": 4}, "percent_of_heat_by_branch": {"1": 31, "2": 26, "3": 29, "4": 5, "5": 4, "6": 1, "7 to 12": 3}, "modes_that_carry_the_most_heat": [{"branch": 3, "at": "q = (0, 0, 1/5)", "equivalent_wavevectors": 2, "frequency_cm-1": 13, "speed_km_per_s": 4.0, "lifetime_ps": 520, "percent_of_heat": 4.1}, {"branch": 3, "at": "q = (1/17, 0, 1/5)", "equivalent_wavevectors": 6, "frequency_cm-1": 22, "speed_km_per_s": 3.5, "lifetime_ps": 140, "percent_of_heat": 3.4}, {"branch": 1, "at": "q = (1/17, 0, 0)", "equivalent_wavevectors": 6, "frequency_cm-1": 11, "speed_km_per_s": 2.2, "lifetime_ps": 270, "percent_of_heat": 3.2}, {"branch": 3, "at": "q = (1/17, 0, 0)", "equivalent_wavevectors": 6, "frequency_cm-1": 20, "speed_km_per_s": 4.0, "lifetime_ps": 66, "percent_of_heat": 2.6}, {"branch": 2, "at": "q = (0, 1/17, 1/5)", "equivalent_wavevectors": 6, "frequency_cm-1": 13, "speed_km_per_s": 2.2, "lifetime_ps": 230, "percent_of_heat": 2.1}, {"branch": 2, "at": "q = (1/17, 0, 0)", "equivalent_wavevectors": 6, "frequency_cm-1": 11, "speed_km_per_s": 2.3, "lifetime_ps": 120, "percent_of_heat": 1.5}, {"branch": 3, "at": "q = (0, 1/17, 1/5)", "equivalent_wavevectors": 6, "frequency_cm-1": 26, "speed_km_per_s": 4.1, "lifetime_ps": 39, "percent_of_heat": 1.3}, {"branch": 1, "at": "q = (1/17, 0, 1/5)", "equivalent_wavevectors": 6, "frequency_cm-1": 15, "speed_km_per_s": 2.4, "lifetime_ps": 100, "percent_of_heat": 1.1}], "heat_capacity_weighted_anharmonic_linewidth_percent_of_frequency": 2.4, "cubic_forces_at_classical_thermal_displacements_percent_of_harmonic": 30, "four_phonon_percent_of_heat_carrying_phonons_scattering": 8, "tunnelling_percent_of_conductivity": 2}, "structure": {"cell": {"a": 4.45, "c": 19.871}, "sites": [["Ba", "3a", 0, 0, 0], ["Sr", "3b", 0, 0, 0.5], ["F", "6c", 0, 0, 0.3776]], "relaxed_in": "r²SCAN", "starting_structure": "a calculated one from the Alexandria database"}, "ground_state": {"method": "r²SCAN", "program": "dft", "energy_above_hull_meV_per_atom": 79, "magnetic_order": "none"}, "notes_on_the_results": {"notes": ["The conductivity would be 10% higher without four-phonon scattering, and unchanged in the relaxation-time approximation.", "Our own correction for the longest sound waves, which phono3py's mesh samples poorly, gives 8% of the conductivity.", "The grains' walls are taken to scatter every phonon. The conductivity in grains includes 0.09 W/(m K) of tunnelling, which was calculated again with the walls' scattering added to the modes' widths. The values by axis within one grain include tunnelling.", "By the fitted force constants, the lowest optical mode at Γ is 75 cm⁻¹, moving the atoms mostly perpendicular to c, with 65% of its kinetic energy on Sr and 34% on Ba; and the lowest mode of the waves that double the cell, at q = (0, 0, 3/2), is 42 cm⁻¹, moving the atoms mostly perpendicular to c, with 84% of its kinetic energy on Ba and 16% on F. A mode can be low because its atoms are heavy, so these shares needn't show which atom is held most loosely.", "A separate calculation of its harmonic spectrum, by frozen waves, found no imaginary mode at its own wavevectors."]}, "run_times": {"this_property": ["Drawing of randomly displaced supercells: 1 s on 4 vCPUs (AMD EPYC).", "r²SCAN single point, 104 runs: from 7 s (16 atoms, 48 k-points) to 60 s (28 atoms, 36 k-points) on 16 vCPUs, summing to 32 min.", "r²SCAN single point, 8 runs (16 atoms): from 15 s (3×3×3 k-mesh) to 21 s (36 k-points) on 4 vCPUs (AMD EPYC), summing to 2.3 min.", "phono3py and FourPhonon, phonon Boltzmann transport with three-phonon scattering and randomly sampled four-phonon processes, after a fit of force constants to given forces (4 atoms, 4,335 three-phonon q-points): 3.5 min on 16 vCPUs (AMD EPYC).", "Together these used 9.5 vCPU-hours."]}}